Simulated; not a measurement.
{"series": "Cr on Ga's site in GaN, at each charge, as a scatterer of heat", "what_changes": "the charge", "about": "These values are gathered from the members' own records, and the series may have further members that aren't given here. A pair of members is compared in the methods that have both. The methods disagree on it if two put it in opposite orders, each by more than any stated margin, and it's otherwise too close to tell if one is within that margin. Signs are counted likewise. A percentage is null where the mean size is within the margin. Agreement between methods doesn't show that they're right.", "quantities": [{"quantity": "the thermal resistivity that 1e20 defects per cm³ add at 300 K, in m K/kW", "methods_and_checks": ["Each value is from VASP's force constants in that method, our T-matrix for one defect, and phono3py's Boltzmann equation, with our own sum over the three lowest branches. HSE06 and PBEsol take part of their force constants from r²SCAN, so the three aren't independent. Scattering by free carriers is left out, and for dopants that give them the measured added resistivity is typically four times r²SCAN's. For other impurities r²SCAN's is typically off by a factor of 1.6, either way. Both missed our pass mark of 1.5. Defects nearly always lower the conductivity, so the tally of signs says little here."], "members": [{"member": "a charge of +1", "r²SCAN": 1.18, "HSE06": 1.08, "PBEsol": 1.26}, {"member": "a charge of 0", "note": "It's rough in HSE06 and PBEsol, for a reason that its own record gives.", "r²SCAN": 3.78, "HSE06": 3.43, "PBEsol": 5.42}], "agreement": {"all methods": {"on_each_member's_sign": {"agree": 2, "disagree": 0}, "on_each_pair's_order": {"agree": 1, "disagree": 0}}, "HSE06 against r²SCAN": {"on_each_member's_sign": {"agree": 2, "disagree": 0}, "on_each_pair's_order": {"agree": 1, "disagree": 0}, "mean_difference": -0.225, "mean_absolute_difference_as_percent_of_the_mean_size": 9.1, "mean_absolute_difference_in_changes_between_members_as_percent_of_their_mean_size": 9.6}, "PBEsol against r²SCAN": {"on_each_member's_sign": {"agree": 2, "disagree": 0}, "on_each_pair's_order": {"agree": 1, "disagree": 0}, "mean_difference": 0.86, "mean_absolute_difference_as_percent_of_the_mean_size": 34.7, "mean_absolute_difference_in_changes_between_members_as_percent_of_their_mean_size": 60.0}}}, {"quantity": "the fall in the conductivity, as a mean over directions, at 300 K with 1e20 defects per cm³, in per cent", "methods_and_checks": ["Each value is from VASP's force constants in that method, our T-matrix for one defect, and phono3py's Boltzmann equation, with our own sum over the three lowest branches. HSE06 and PBEsol take part of their force constants from r²SCAN, so the three aren't independent. Scattering by free carriers is left out, and for dopants that give them the measured added resistivity is typically four times r²SCAN's. For other impurities r²SCAN's is typically off by a factor of 1.6, either way. Both missed our pass mark of 1.5. Defects nearly always lower the conductivity, so the tally of signs says little here."], "members": [{"member": "a charge of +1", "r²SCAN": 21.7, "HSE06": 20.3, "PBEsol": 21.7}, {"member": "a charge of 0", "note": "It's rough in HSE06 and PBEsol, for a reason that its own record gives.", "r²SCAN": 47.2, "HSE06": 44.6, "PBEsol": 54.5}], "agreement": {"margin": 1.0, "all methods": {"on_each_member's_sign": {"agree": 2, "disagree": 0}, "on_each_pair's_order": {"agree": 1, "disagree": 0}}, "HSE06 against r²SCAN": {"on_each_member's_sign": {"agree": 2, "disagree": 0}, "on_each_pair's_order": {"agree": 1, "disagree": 0}, "mean_difference": -2.0, "mean_absolute_difference_as_percent_of_the_mean_size": 5.8, "mean_absolute_difference_in_changes_between_members_as_percent_of_their_mean_size": 4.7}, "PBEsol against r²SCAN": {"on_each_member's_sign": {"agree": 2, "disagree": 0}, "on_each_pair's_order": {"agree": 1, "disagree": 0}, "mean_difference": 3.65, "mean_absolute_difference_as_percent_of_the_mean_size": 10.6, "mean_absolute_difference_in_changes_between_members_as_percent_of_their_mean_size": 28.6}}}, {"quantity": "the guest's mean stiffness against being moved alone, as a change in per cent from that of the atom that it replaces", "methods_and_checks": ["Each value is from VASP's force constants in that method, our T-matrix for one defect, and phono3py's Boltzmann equation, with our own sum over the three lowest branches. HSE06 and PBEsol take part of their force constants from r²SCAN, so the three aren't independent. Scattering by free carriers is left out, and for dopants that give them the measured added resistivity is typically four times r²SCAN's. For other impurities r²SCAN's is typically off by a factor of 1.6, either way. Both missed our pass mark of 1.5."], "members": [{"member": "a charge of +1", "r²SCAN": 23.0, "HSE06": 26.0, "PBEsol": 24.0}, {"member": "a charge of 0", "note": "It's rough in HSE06 and PBEsol, for a reason that its own record gives.", "r²SCAN": -6.0, "HSE06": -5.0, "PBEsol": -10.0}], "agreement": {"margin": 2.0, "all methods": {"on_each_member's_sign": {"agree": 2, "disagree": 0}, "on_each_pair's_order": {"agree": 1, "disagree": 0}}, "HSE06 against r²SCAN": {"on_each_member's_sign": {"agree": 2, "disagree": 0}, "on_each_pair's_order": {"agree": 1, "disagree": 0}, "mean_difference": 2.0, "mean_absolute_difference_as_percent_of_the_mean_size": 13.8, "mean_absolute_difference_in_changes_between_members_as_percent_of_their_mean_size": 6.9}, "PBEsol against r²SCAN": {"on_each_member's_sign": {"agree": 2, "disagree": 0}, "on_each_pair's_order": {"agree": 1, "disagree": 0}, "mean_difference": -1.5, "mean_absolute_difference_as_percent_of_the_mean_size": 17.2, "mean_absolute_difference_in_changes_between_members_as_percent_of_their_mean_size": 17.2}}}]}